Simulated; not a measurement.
{"formula": "Y2Pt3GaAl4", "space_group": "P-4m2", "property": "electric field gradients and quadrupole couplings", "method": {"name": "r²SCAN", "program": "dft", "known_error": "These runs use's own PAW data, which differ from the ground state's."}, "notes": ["The gradients are for atoms at rest. Vzz is the tensor's principal value of largest size. A coupling is the size of eQVzz/h, for the isotope's tabulated quadrupole moment Q (Stone, IAEA, INDC(NDS)-0833, 2021). A site's number counts its element's sites in the structure's order.", "Spin–orbit coupling is left out, which can move the gradients at and beside Pt. In our tests it moved some heavy elements' by next to nothing, and Bi's in Bi₂Se₃ by over half.", "At Y, Ga, Al1, Al2 and Al3, a coarser mesh of k-points may change the gradient by up to a quarter, or by 0.04 × 10²¹ V/m² where it is small."], "caution": "Some of these results are doubtful; see the notes after them.", "structure": {"cell": {"a": 4.173, "c": 10.581}, "sites": [["Y", "2g", 0, 0.5, 0.2514], ["Pt", "1a", 0, 0, 0], ["Pt", "2g", 0, 0.5, 0.6328], ["Ga", "1b", 0.5, 0.5, 0], ["Al", "1c", 0.5, 0.5, 0.5], ["Al", "1d", 0, 0, 0.5], ["Al", "2g", 0, 0.5, 0.8624]], "relaxed_in": "r²SCAN", "starting_structure": "a calculated one from the Alexandria database"}, "values": {"sites": {"Y": {"Vzz_1e21_V_per_m2": 5.15, "asymmetry": 0.25}, "Pt1": {"Vzz_1e21_V_per_m2": -15.2, "asymmetry": 0.0, "Vzz_axis": "along c"}, "Pt2": {"Vzz_1e21_V_per_m2": -2.65, "asymmetry": 0.17, "Vzz_axis": "at right angles to c"}, "Ga": {"Vzz_1e21_V_per_m2": -5.72, "asymmetry": 0.0, "isotope": "69Ga", "quadrupole_coupling_size_MHz": 23.7, "highest_NQR_line_MHz": 11.8}, "Al1": {"Vzz_1e21_V_per_m2": -0.19, "asymmetry": 0.0, "isotope": "27Al", "quadrupole_coupling_size_MHz": 0.689, "highest_NQR_line_MHz": 0.207}, "Al2": {"Vzz_1e21_V_per_m2": -0.08, "asymmetry": 0.0, "isotope": "27Al", "quadrupole_coupling_size_MHz": 0.292, "highest_NQR_line_MHz": 0.087}, "Al3": {"Vzz_1e21_V_per_m2": 1.45, "asymmetry": 0.34, "isotope": "27Al", "quadrupole_coupling_size_MHz": 5.12, "highest_NQR_line_MHz": 1.5}}}, "ground_state": {"method": "r²SCAN", "program": "dft", "energy_above_hull_meV_per_atom": 47, "magnetic_order": "none"}, "notes_on_the_results": {"notes": ["At Pt2, a coarser mesh of k-points changes the gradient by 7%.", "By Löwdin's projections in the DFT code, Pt1's d orbitals hold 9.04 electrons, and dxy + dx²−y² − (dxz + dyz)/2 − dz² is 0.00, with z along the axis of Vzz; Pt2's d orbitals hold 9.06 electrons, and dxy + dx²−y² − (dxz + dyz)/2 − dz² is −0.01, with z along the axis of Vzz. These counts move charge from anions to cations, so they compare only between sites with like neighbours, and to about 0.03 electron. A positive imbalance makes Vzz more positive, but uneven p orbitals, which aren't counted, often outweigh it.", "The gradient at Pt1 and Pt2 is what is left of large parts that cancel.", "We haven't compared a gradient at Pt1 and Pt2 with measurement, so the known error doesn't cover it."]}, "run_times": {"this_property": ["r²SCAN single point with electric field gradients (10 atoms, 2,250 k-points): 2.3 min on 4 vCPUs (Intel Xeon).", "r²SCAN single point with electric field gradients on a coarser k-mesh as a check (10 atoms, 968 k-points): 29 s on 4 vCPUs (Intel Xeon).", "r²SCAN single point (10 atoms, 486 k-points): 29 s on 4 vCPUs (AMD EPYC).", "Together these used 13 vCPU-minutes."]}}